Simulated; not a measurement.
{"formula": "SrNiO3", "space_group": "Pm-3m", "property": "optical response and colour of a metal", "method": {"name": "r²SCAN+U (U = 2.4 eV on Ni)", "program": "dft", "known_error": "In our tests on 21 metals, its reflectance near 633 nm missed the measured one by 4 percentage points in the median, but by 19 to 28 in copper, TiN and AuAl₂, and in an earlier test by 38 in VN."}, "notes": ["The spectrum is that of independent particles, without local fields or spin–orbit coupling. The free electrons' damping isn't calculated, but taken as 0.1 eV. The transitions between bands are smeared by 0.1 eV, and their lifetimes, which would smooth peaks and dips, are left out.", "A reflectance is a flat surface's at normal incidence, and the colour is that of its mirror reflection in daylight. They and ε are means over polarisations. The film is free-standing and has that mean ε, and the sunlight is AM1.5G. The sphere is far smaller than the wavelength, and a value for a range is a mean over photon energy. The dip is the lowest clear local minimum from 390 to 750 nm, and its place is only rough.", "These are the figures of the magnetic order that is given, and can change much with that order. The plasma energy and colour can be far off if the moments are false.", "The lowest plasmon is taken as the first energy at which ε₁ rises through zero with an ε₂ under 2, or under 5 if that zero is sharp. The strongest peak of energy loss can lie far higher.", "The remaining notes are on the crystal's structure and ground state.", "r²SCAN+U can choose the wrong magnetic order, or give one to a crystal that really has none."], "caution": "The crystal's structure or ground state is in some doubt; see the notes after the results.", "values": {"unscreened_plasma_energy_of_free_electrons_eV": 3.63, "lowest_plasmon_eV": 3.99, "interband_onset_eV": null, "width_of_clear_window_above_plasmon_eV": 0.0, "reflectance_percent": {"450 nm": 28, "550 nm": 26, "633 nm": 46, "650 nm": 46}, "permittivity_at_633_nm": {"ε1": -2.6, "ε2": 4.9}, "dip_in_reflectance": {"wavelength_nm": 420, "reflectance_percent": 24}, "interband_ε2": {"0.5 eV": 28, "0.75 eV": 14, "1 eV": 13, "1.25 eV": 10, "1.5 eV": 7.0, "2 eV": 4.4, "3 eV": 4.6, "5 eV": 0.63}, "plasmonic_quality_−ε1/ε2_at_633_nm": 0.54, "colour_CIELAB": {"L*": 64, "a*": 11, "b*": 7, "C*": 13}, "sunlight_absorbed_by_an_opaque_piece_percent": 48, "daylight_through_a_10_nm_film_percent": 64, "absorption_of_a_small_sphere_in_water_um2_per_um3": {"400 to 700 nm": 39, "700 to 1350 nm": 16}, "mean_interband_ε2_from_800_to_2500_nm": 13}, "structure": {"cell": {"a": 3.833}, "sites": [["Sr", "1a", 0, 0, 0], ["Ni", "1b", 0.5, 0.5, 0.5], ["O", "3c", 0, 0.5, 0.5]], "relaxed_in": "r²SCAN+U (U = 2.4 eV on Ni)", "starting_structure": "a calculated one from the Materials Project"}, "ground_state": {"method": "r²SCAN+U", "program": "dft", "energy_above_hull_meV_per_atom": 147, "magnetic_order": "ferrimagnetic"}, "notes_on_the_results": {"notes": ["The mean ε₁ first rises through zero at 2.23 eV, but with an ε₂ of 3.7 that is too damped to count as a plasmon. With such a loss a zero counts only if its width is under a fifth of its energy, and this one's width is 0.58 eV. The lowest zero that is sharp, or has little loss, is the plasmon at 3.99 eV.", "Up to 8 eV, the mean ε₂ of the transitions between bands has local peaks of 5.1 at 2.4 eV, 5.7 at 3.2 eV and 2.2 at 6.2 eV. It is already over 1 at 0.3 eV, the lowest energy that is looked at, so no onset is given. But it falls under 1 higher up. Counting only energies below 5 eV, it stays there longest from 4.06 eV, and that stretch ends at 5.35 eV. It is over 1 at the plasmon, so no clear window, in which it would stay under 1, opens there.", "Between 0.5 and 5 eV, a small sphere of it in water absorbs with its most prominent peak at 3.43 eV, where its cross-section for each volume is 105 μm² per μm³ and ε is −2.0 + 2.6i. The sphere's plasmon needs ε₁ near −3.5 and a small ε₂.", "The remaining notes are on the crystal's structure and ground state.", "The crystal's relaxation began in space group Pnma with 20 atoms in the primitive cell, and ended within 0.03 Å of the higher symmetry of space group Pm-3m.", "The crystal lies 147 meV per atom above another structure of this formula, one from our own calculations in space group Pnma.", "The crystal comes out as a metal with its U, which suits insulators: a U favours moments, and an order of charges or orbitals that would open a gap can be missed."]}, "run_times": {"this_property": ["r²SCAN+U single point with independent-particle optics (5 atoms, 1,458 k-points, 55 bands, k·p interpolation between the k-points, spin-polarised): 2.2 min on 4 vCPUs (Intel Xeon)."]}}